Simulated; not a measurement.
{"formula": "KBi2CuS4", "space_group": "Cmc2_1", "property": "surface energy and band edges", "of": {"face": "(1 3 0)", "termination": "Cu, with K at 0.67 Å beneath it as cut"}, "method": {"name": "r²SCAN on a slab, with HSE06 for the band edges that are marked so", "program": "dft", "known_error": "In our tests on ten faces, ionisation energies were on average 0.4 eV off in HSE06 and 0.8 in r²SCAN, and up to 1.1 and 1.7 too low (MgO), and seven faces' affinities 0.3 and 0.4 eV off on average, and up to 0.9 and 1.2; the surface energy is untested."}, "notes": ["The cut isn't flat, but goes round some atoms.", "The cut breaks 6.1 Bi–S (2.75 to 2.92 Å), 4.6 K–S (3.23 to 3.33 Å) and 1.5 Cu–S (2.30 Å) bonds per nm², for the two new faces together.", "The slab is bare and stoichiometric. A learned potential (PET-OMat) chose its cut and starting positions, from which r²SCAN relaxed it, with its middle held. A reconstruction may have been missed.", "The remaining notes are on the crystal's structure and ground state.", "The ground state's two gaps alone don't show whether spin–orbit coupling has inverted the bands.", "r²SCAN puts Cu's and Ag's filled d levels too high, so such a compound's gap is typically 0.6 to 1.1 eV too narrow, and can close.", "With spin–orbit coupling a gap in r²SCAN is usually too narrow, unless the bands are inverted, so it needn't be nearer the real one than the gap without."], "caution": "Some of these results are doubtful; see the notes after them.", "values": {"surface_energy_J_per_m2": 0.28, "ionisation_energy_eV": 4.27, "electron_affinity_eV": 3.39, "ionisation_energy_hse06_eV": 4.85, "electron_affinity_hse06_eV": 3.35, "gap_at_face_eV": 0.88, "tensile_surface_stress_averaged_over_directions_N_per_m": 0.1, "outer_atoms_move_out_from_slab_middle_A": {"Cu": -0.81}}, "structure": {"cell": {"a": 4.022, "b": 13.821, "c": 14.33}, "sites": [["K", "4a", 0, 0.1112, 0], ["Bi", "4a", 0, 0.3493, 0.2098], ["Bi", "4a", 0, 0.3817, 0.827], ["Cu", "4a", 0, 0.1486, 0.5262], ["S", "4a", 0, 0.0158, 0.78], ["S", "4a", 0, 0.2546, 0.373], ["S", "4a", 0, 0.2671, 0.6431], ["S", "4a", 0, 0.4289, 0.0065]], "relaxed_in": "r²SCAN", "starting_structure": "a measured one from the Crystallography Open Database", "slab": {"atoms": 96, "thickness_A": 18.2, "surface_cell": {"a": 9.17, "b": 14.33, "gamma": 90.0}}}, "ground_state": {"method": "r²SCAN", "program": "dft", "energy_above_hull_meV_per_atom": 1, "magnetic_order": "none"}, "notes_on_the_results": {"notes": ["The values leave out spin–orbit coupling, which takes the crystal's gap from 0.88 to 0.30 eV, and can move both band edges. If it inverts the bands, the real face may have states that cross the gap.", "Another cut of this face gives 0.33 J/m²."]}, "run_times": {"this_property": ["The learned potential PET-OMat, first guess at the structure, which DFT may not use (16 atoms): 11 s on 4 vCPUs (AMD EPYC).", "The learned potential PET-OMat, screening and relaxations of candidate slabs, 4 runs (at most 128 atoms): from 47 s (1 face) to 7.0 min (13 faces) on 16 vCPUs, summing to 10 min.", "r²SCAN relaxation in a fixed cell, 12 runs (cell with vacuum): from 76 s (64 atoms, 6 k-points, 9 steps) to 5.5 min (144 atoms, 4 k-points, 9 steps) on 16 vCPUs, summing to 36 min.", "r²SCAN single point, 6 runs: from 37 s (16 atoms, 96 k-points) to 7.6 min (64 atoms, 8 k-points, cell with vacuum) on 4 vCPUs, summing to 13 min.", "r²SCAN single point, 21 runs: from 24 s (48 atoms, 8 k-points, cell with vacuum) to 3.9 min (144 atoms, 6 k-points, cell with vacuum) on 16 vCPUs, summing to 33 min.", "r²SCAN single point with band energies, 6 runs (cell with vacuum): from 2.6 min (80 atoms, 8 k-points, bands at 14 k-points) to 12 min (144 atoms, 6 k-points, bands at 12 k-points) on 16 vCPUs, summing to 35 min.", "r²SCAN single point with band energies, 2 runs (16 atoms, bands at 1 k-point): 30 s (40 k-points) and 35 s (54 k-points) on 4 vCPUs (Intel Xeon).", "HSE06 single point (16 atoms, 40 k-points): 45 s on 32 vCPUs (Intel Xeon).", "HSE06 single point, 6 runs (cell with vacuum): from 4.1 min (48 atoms, 6 k-points) to 13 min (96 atoms, 4 k-points) on 16 vCPUs, summing to 46 min.", "Together these used 44 vCPU-hours.", "These runs were for 8 cuts of its faces together."]}}